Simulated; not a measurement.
{"reaction": "Si(SiH3)Cl3 → SiCl3 + SiH3", "what": "Loss of SiH3 from trichloro(silyl)silane as a radical, in the gas", "ligands": {"SiH3": "silyl"}, "about": "Each species is calculated as one uncharged molecule in vacuum, in its lowest form found, whatever its form in a real solid, liquid or vapour. Molecules are chosen to fill series, and some have never been made.", "series": ["Loss of SiH3 from M(SiH3)Cl3 as a radical, in the gas", "Loss of X from SiCl3X as a radical, in the gas", "Loss of SiH3 from Si(SiH3)Z3 as a radical, in the gas"], "method": {"program": "Our DFT code, in Gaussian basis sets, with all electrons and scalar relativity (X2C).", "structures": "Shapes, conformers and spins were searched with the learned potential OrbMol-v2. The lowest few of each spin were then relaxed in PBE0-D3(BJ), which also gave the harmonic vibrations. That used x2c-TZVPPall on C and H, and the energies' basis on other atoms.", "energies": "Single points on those structures, each with a search for lower electronic states, in x2c-TZVPPall (quadruple zeta from K on) with added diffuse functions, and with no counterpoise correction. Open shells are unrestricted, and so is a singlet where that lowers it. Each species has the spin that is lowest in ωB97M-V, which is the main method. ωB97M(2) is a double hybrid.", "CCSD(T)": "On restricted Hartree–Fock orbitals, in x2c-TZVPPall, plus MP2's change on going to x2c-QZVPPall with added diffuse functions. Hf to Hg instead have cc-pwCVTZ-PP and cc-pwCVQZ-PP, with core potentials. The valence is correlated, with any shells just under it, and the rest is frozen. It isn't extrapolated to a complete basis.", "ωB97M-V in PySCF": "A repeat in a second code, PySCF, on the same structures, in def2-TZVPPD, which has core potentials beyond Kr and otherwise no relativity.", "thermal_terms": "An ideal gas at 1 bar, of rigid rotors with PBE0-D3(BJ)'s unscaled harmonic vibrations. The entropy of modes under about 100 cm⁻¹ is damped by Grimme's formula. Only one conformer counts, so entropies and free energies of floppy molecules are rough. All the methods share these terms, and the spin–orbit shift.", "charges_and_bond_orders": "Intrinsic charges and spin populations come from our DFT code's own form of intrinsic atomic orbitals, and bond orders are Wiberg–Mayer indices in similar orbitals.", "spin_orbit_coupling": "Only degenerate radicals' first-order lowering is counted, from their PBE0 orbitals, or for a free atom from our DFT code's built-in PBE atom."}, "check_against_measurements": "On 36 measured main-group bond enthalpies (nearly all to H, halogens or alkyls, and none of them to Ga or In), ωB97M-V is off by a mean of 10 kJ/mol (3.1%), and passes the marks that were set beforehand. Its changes between like molecules are 18% off, and 40 of the 40 clear ones have the right sign. The other methods' mean errors are PBE0-D3(BJ) 4.7% on 39, r²SCAN-D4 5.4% on 39, ωB97M(2) 3.3%, CCSD(T) 3.3% on 38. Cases that the two ωB97M functionals were probably fitted to don't count for those.", "check_of_the_search": "Of 139 random reactions that were searched again, with 2.5 times the effort and other random starts, 0 of 263 species and 2 of 32 saddles came out over 4 kJ/mol lower. The largest fall in a barrier was 41 kJ/mol (13%). The reaction enthalpies moved by a mean of 0.1 kJ/mol (0.04%). That leaves out 1 whose repeat hadn't ended.", "products_less_reactants": {"enthalpy_at_298_K_kJ_per_mol": {"ωB97M-V": 328.2, "PBE0-D3(BJ)": 312.6, "r²SCAN-D4": 296.7, "ωB97M(2)": 326.7, "CCSD(T)": 323.6, "ωB97M-V in PySCF": 327.9}, "agreement": "The 6 values agree on its sign. They span 32 kJ/mol, or 10% of ωB97M-V's.", "its_parts_kJ_per_mol": {"ωB97M-V electronic energy": 337.5, "spin–orbit shift": 0.0, "PBE0-D3(BJ) zero-point energy": -11.6, "heating to 298 K": 2.3}, "PBE0-D3(BJ)_entropy_at_298_K_J_per_mol_K": 164, "ωB97M-V_Gibbs_energy_at_1_bar_kJ_per_mol": {"298 K": 279, "500 K": 245, "700 K": 212}, "D3(BJ)_dispersion's_part_of_PBE0's_value_kJ_per_mol": 10.0}, "the_broken_bond_in_PBE0-D3(BJ)": {"ligand": "SiH3", "distances_Å": {"Si–Si": 2.33}, "bond_order": 0.91, "relaxed_force_constant_N_per_m": 175, "ligand's_intrinsic_charge_e": 0.03, "ligand's_Bader_charge_e": 0.51, "electronic_energy_to_part_the_unrelaxed_fragments_kJ_per_mol": 321, "their_relaxation_afterwards_kJ_per_mol": {"the rest": -1, "the ligand": 0}}, "ceilings_on_the_rate": {"method": "A rough ceiling, as no path was searched: the equilibrium constant, times the rate at which the two products would rejoin if every collision of hard spheres 5 Å across did so, and at most kT/h. A barrier to rejoining, a change of spin or the need to line up makes the real rate lower, perhaps by powers of ten. It's the forward rate alone, in the high-pressure limit, so a small molecule at a reactor's pressure can be far slower, and a surface far faster. The rates aren't checked against measurements, and an error of 10 kJ/mol changes one 8-fold at 300 °C. The methods share their entropies, whose error can be tenfold too, and isn't in the spread.", "200 °C": {"log10_of_the_rate_per_s": {"ωB97M-V": -17.7, "PBE0-D3(BJ)": -16.0, "r²SCAN-D4": -14.2, "ωB97M(2)": -17.5, "CCSD(T)": -17.2}, "spread_across_methods_in_powers_of_ten": 3.5, "in_ωB97M-V": {"set_by": "the products' parting", "ΔH_kJ_per_mol": 327, "log10_of_the_prefactor_of_exp(−ΔH/RT)_per_s": 18.4}}, "300 °C": {"log10_of_the_rate_per_s": {"ωB97M-V": -11.4, "PBE0-D3(BJ)": -10.0, "r²SCAN-D4": -8.5, "ωB97M(2)": -11.3, "CCSD(T)": -11.0}, "spread_across_methods_in_powers_of_ten": 2.9, "in_ωB97M-V": {"set_by": "the products' parting", "ΔH_kJ_per_mol": 325, "log10_of_the_prefactor_of_exp(−ΔH/RT)_per_s": 18.3}}, "400 °C": {"log10_of_the_rate_per_s": {"ωB97M-V": -7.0, "PBE0-D3(BJ)": -5.8, "r²SCAN-D4": -4.5, "ωB97M(2)": -6.9, "CCSD(T)": -6.6}, "spread_across_methods_in_powers_of_ten": 2.4, "in_ωB97M-V": {"set_by": "the products' parting", "ΔH_kJ_per_mol": 324, "log10_of_the_prefactor_of_exp(−ΔH/RT)_per_s": 18.2}}}, "species": [{"species": "Si(SiH3)Cl3", "name": "trichloro(silyl)silane", "formula": "H3Cl3Si2", "spin": "singlet", "starts_relaxed": {"by the learned potential": 16, "by DFT, until clearly higher": 4}, "in_PBE0-D3(BJ)": {"bonds_to_the_centre": [{"ligand": "SiH3", "count": 1, "distances_Å": {"Si–Si": 2.33}, "bond_order": 0.91, "relaxed_force_constant_N_per_m": 175, "ligand's_intrinsic_charge_e": 0.03}, {"ligand": "Cl", "count": 3, "distances_Å": {"Si–Cl": 2.044}, "bond_order": 0.89, "relaxed_force_constant_N_per_m": 279, "ligand's_intrinsic_charge_e": -0.3}], "angles_degrees": {"Cl–Si–Cl": [108], "Cl–Si–Si": [111]}, "centre's_charge_e": {"intrinsic": 0.87, "Bader": 1.75}, "dipole_moment_D": 1.59, "highest_filled_level_eV": -8.59, "orbital_gap_eV": 7.97, "zero_point_energy_kJ_per_mol": 80.2, "entropy_at_298_K_J_per_mol_K": 373, "strongest_harmonic_infrared_bands_[cm⁻¹,km/mol]": [[561, 104], [594, 218], [860, 210], [929, 77], [2242, 116]], "atoms_Å": "Si 0.000 0.000 0.000; Si -1.415 -1.332 -1.285; H -1.296 -2.734 -0.815; H -1.001 -1.223 -2.705; H -2.804 -0.842 -1.110; Cl -0.518 -0.103 1.975; Cl -0.114 1.954 -0.589; Cl 1.942 -0.609 -0.183"}}, {"species": "SiCl3", "name": "silicon trichloride", "formula": "Cl3Si", "spin": "doublet", "⟨S²⟩_in_ωB97M-V": 0.752, "starts_relaxed": {"by the learned potential": 16, "by DFT, until clearly higher": 3}, "in_PBE0-D3(BJ)": {"bonds_to_the_centre": [{"ligand": "Cl", "count": 3, "distances_Å": {"Si–Cl": 2.043}, "bond_order": 0.97, "relaxed_force_constant_N_per_m": 277, "ligand's_intrinsic_charge_e": -0.28}], "angles_degrees": {"Cl–Si–Cl": [109]}, "centre's_charge_e": {"intrinsic": 0.83, "Bader": 2.2}, "centre's_intrinsic_spin_population": 0.73, "dipole_moment_D": 0.56, "highest_filled_level_eV": -7.11, "orbital_gap_eV": 3.62, "zero_point_energy_kJ_per_mol": 13.2, "entropy_at_298_K_J_per_mol_K": 320, "strongest_harmonic_infrared_bands_[cm⁻¹,km/mol]": [[162, 2], [237, 5], [470, 19], [586, 336]], "atoms_Å": "Si 0.000 0.000 0.000; Cl 1.492 -1.090 -0.872; Cl 0.584 1.951 0.158; Cl -0.384 -0.747 1.862"}}, {"species": "SiH3", "name": "silyl radical", "formula": "H3Si", "smiles": "[SiH3]", "spin": "doublet", "⟨S²⟩_in_ωB97M-V": 0.751}], "run_times": ["search over shapes, conformers and spins, with the learned potential OrbMol-v2, 3 runs (4 to 8 atoms): 11 to 23 s each on 4 vCPUs (AMD EPYC).", "PBE0-D3(BJ) relaxations and vibrations, in our DFT code, 3 runs (4 to 8 atoms): 9 to 275 s each on 4 vCPUs (AMD EPYC).", "single points in four functionals, with PBE0's charges and bond orders, in our DFT code, 3 runs (4 to 8 atoms): 11 to 65 s each on 4 vCPUs (AMD EPYC).", "CCSD(T) in a triple-zeta basis, and MP2 in a quadruple-zeta one, in our DFT code, 2 runs (4 to 8 atoms): 19 to 56 s each on 8 vCPUs (AMD EPYC).", "CCSD(T) in a triple-zeta basis, and MP2 in a quadruple-zeta one, in our DFT code (4 atoms): 4 s on 4 vCPUs (AMD EPYC).", "PBE0-D3(BJ) single points of the two unrelaxed fragments, in our DFT code (4 atoms): 7 s on 4 vCPUs (AMD EPYC)."]}